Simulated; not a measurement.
{"material": "amorphous Mg₀.₆Al₀.₄O₀.₇₃N₀.₃₁ on GaN", "family": "amorphous insulators on GaN and silicon carbide", "design": {"channel": "GaN", "host": "Mg", "guest": "Al", "share": 0.4, "nitrogen": 0.3}, "what": "one periodic stack of amorphous Mg₀.₆Al₀.₄O₀.₇₃N₀.₃₁ and GaN(0001), with two interfaces", "formula": "Al28Ga120Mg42H18N144O57", "method": "Quenched from the melt with the learned potential PET-MAD, and partly relaxed in r²SCAN with the channel's inner planes held. The barriers use this stack's line-up, HSE06 edges for the channel, and dielectric-dependent PBE0 edges for the vibrating glass. The channel is two mirrored halves, whose backs are capped with hydrogen and face each other across a gap.", "check_against_measurements": {"summary": "Barriers for holes were compared with 18 photoemission values from three groups, mostly of simple oxides on GaN. A change of insulator within one group's values was 0.63 eV off, against 1.03 eV for predicting no change, but among the metal oxides alone it was hardly better than predicting no change. Barriers for electrons failed the same check (1.6 eV off, no better than no change), and oxynitrides, the interface's own dipole and the other properties are unchecked.", "properties": {"barrier for holes": {"bar": "missed, with an error in a change of 0.63 eV, where 0.5 was allowed and predicting no change gives 1.03", "least_change_taken_as_resolved": "0.65 eV"}}, "failed": {"barrier for electrons": "an error in a change of 1.63 eV, against a bar of 0.50 and 1.60 for predicting no change"}}, "known_limit": "Against 12 measured cases on GaN and SiC, ten of this method's conduction edges were within about 0.8 eV, as often high as low. MgO's was about 3 eV too low, and that of an oxide of Al and Ti 1.5 eV too high. So a change in the barrier for electrons between insulators was no better than predicting none.", "caveats": ["By our own rule, a cell is partly crystallised if its cations' strongest Bragg peak is over half a perfect crystal's. Glassy ones have 0.15 to 0.4 of it, and some lie between.", "The hybrid's gaps of these glasses can miss those of real films by about 2 eV either way. Silica's is 9.9 eV against a measured 8.9 (Afanas'ev and Stesmans, 2000), and MgO's barriers on GaN are 2.3 eV for holes and 0.1 for electrons, against a measured 1.2 and 2.8 (Supardan and colleagues, 2019)."], "why_null": "On GaN, this method put the conduction edge about 3 eV too low for MgO, and 1.5 eV too high for an oxide of Al and Ti, so it gives no barrier for electrons for insulators like those.", "against_photoemission": "This very pair wasn't compared. In the check's MgO on GaN, the insulator's conduction edge over the channel's valence edge is 2.91 eV below one group's measured value, and the barrier for holes is 1.12 eV above one group's measured value. Nitrogen moves the valence edge, and this design may miss by another amount.", "quench_ps": 13.8, "partly_crystallised": false, "strongest_bragg_peak_of_the_cations": 0.34, "barriers_ev": {"electrons": null, "holes": 0.197}, "r2scan_gap_at_one_k_point_ev": 1.574, "largest_force_left_ev_angstrom": 0.047, "structure_from_learned_potential": {"lattice_angstrom": [[9.567, 5.524, 0.0], [-9.567, 5.524, 0.0], [0.0, 0.0, 46.78]], "sites_fractional": [["Ga", 0.0001, 0.4927, 0.5986], ["Ga", 0.1667, 0.834, 0.5979], ["Ga", 0.0016, 0.0015, 0.5998], ["Ga", 0.1666, 0.3312, 0.5999], ["Ga", 0.3376, 0.6695, 0.6019], ["Ga", 0.3323, 0.1649, 0.599], ["Ga", 0.4956, 0.4988, 0.603], ["Ga", 0.6657, 0.8331, 0.5987], ["Ga", 0.4974, 0.9965, 0.6004], ["Ga", 0.6647, 0.332, 0.5984], ["Ga", 0.837, 0.6665, 0.5989], ["Ga", 0.8323, 0.1619, 0.5996], ["N", 0.1646, 0.665, 0.5869], ["N", 0.3316, 0.9984, 0.5852], ["N", 0.1668, 0.1652, 0.5852], ["N", 0.3338, 0.4999, 0.5865], ["N", 0.5015, 0.8335, 0.5853], ["N", 0.4994, 0.335, 0.5865], ["N", 0.6664, 0.6634, 0.5877], ["N", 0.8336, 0.9966, 0.5854], ["N", 0.6661, 0.1661, 0.5862], ["N", 0.8343, 0.4986, 0.5867], ["N", 0.9999, 0.8331, 0.5858], ["N", 0.9989, 0.3289, 0.5852], ["Ga", 0.1672, 0.6664, 0.5445], ["Ga", 0.3338, 0.0003, 0.5438], ["Ga", 0.1666, 0.1667, 0.544], ["Ga", 0.3337, 0.5001, 0.545], ["Ga", 0.4998, 0.8333, 0.5442], ["Ga", 0.4996, 0.3341, 0.5445], ["Ga", 0.6656, 0.6656, 0.5448], ["Ga", 0.8335, 0.9997, 0.544], ["Ga", 0.6666, 0.1661, 0.5444], ["Ga", 0.8337, 0.4997, 0.5441], ["Ga", 0.0002, 0.834, 0.5439], ["Ga", 0.0001, 0.3323, 0.5439], ["N", 0.0, 0.5, 0.5306], ["N", 0.1667, 0.8333, 0.5306], ["N", 0.0, 0.0, 0.5306], ["N", 0.1667, 0.3333, 0.5306], ["N", 0.3333, 0.6667, 0.5306], ["N", 0.3333, 0.1667, 0.5306], ["N", 0.5, 0.5, 0.5306], ["N", 0.6667, 0.8333, 0.5306], ["N", 0.5, 0.0, 0.5306], ["N", 0.6667, 0.3333, 0.5306], ["N", 0.8333, 0.6667, 0.5306], ["N", 0.8333, 0.1667, 0.5306], ["Ga", 0.0, 0.5, 0.4887], ["Ga", 0.1667, 0.8333, 0.4887], ["Ga", 0.0, 0.0, 0.4887], ["Ga", 0.1667, 0.3333, 0.4887], ["Ga", 0.3333, 0.6667, 0.4887], ["Ga", 0.3333, 0.1667, 0.4887], ["Ga", 0.5, 0.5, 0.4887], ["Ga", 0.6667, 0.8333, 0.4887], ["Ga", 0.5, 0.0, 0.4887], ["Ga", 0.6667, 0.3333, 0.4887], ["Ga", 0.8333, 0.6667, 0.4887], ["Ga", 0.8333, 0.1667, 0.4887], ["N", 0.1667, 0.6667, 0.4751], ["N", 0.3333, 1.0, 0.4751], ["N", 0.1667, 0.1667, 0.4751], ["N", 0.3333, 0.5, 0.4751], ["N", 0.5, 0.8333, 0.4751], ["N", 0.5, 0.3333, 0.4751], ["N", 0.6667, 0.6667, 0.4751], ["N", 0.8333, 1.0, 0.4751], ["N", 0.6667, 0.1667, 0.4751], ["N", 0.8333, 0.5, 0.4751], ["N", 0.0, 0.8333, 0.4751], ["N", 1.0, 0.3333, 0.4751], ["Ga", 0.1667, 0.6667, 0.4332], ["Ga", 0.3333, 1.0, 0.4332], ["Ga", 0.1667, 0.1667, 0.4332], ["Ga", 0.3333, 0.5, 0.4332], ["Ga", 0.5, 0.8333, 0.4332], ["Ga", 0.5, 0.3333, 0.4332], ["Ga", 0.6667, 0.6667, 0.4332], ["Ga", 0.8333, 1.0, 0.4332], ["Ga", 0.6667, 0.1667, 0.4332], ["Ga", 0.8333, 0.5, 0.4332], ["Ga", 0.0, 0.8333, 0.4332], ["Ga", 1.0, 0.3333, 0.4332], ["N", 0.0, 0.5, 0.4195], ["N", 0.1667, 0.8333, 0.4195], ["N", 0.0, 0.0, 0.4195], ["N", 0.1667, 0.3333, 0.4195], ["N", 0.3333, 0.6667, 0.4195], ["N", 0.3333, 0.1667, 0.4195], ["N", 0.5, 0.5, 0.4195], ["N", 0.6667, 0.8333, 0.4195], ["N", 0.5, 0.0, 0.4195], ["N", 0.6667, 0.3333, 0.4195], ["N", 0.8333, 0.6667, 0.4195], ["N", 0.8333, 0.1667, 0.4195], ["Ga", 0.0, 0.5, 0.3777], ["Ga", 0.1667, 0.8333, 0.3777], ["Ga", 0.0, 0.0, 0.3777], ["Ga", 0.1667, 0.3333, 0.3777], ["Ga", 0.3333, 0.6667, 0.3777], ["Ga", 0.3333, 0.1667, 0.3777], ["Ga", 0.5, 0.5, 0.3777], ["Ga", 0.6667, 0.8333, 0.3777], ["Ga", 0.5, 0.0, 0.3777], ["Ga", 0.6667, 0.3333, 0.3777], ["Ga", 0.8333, 0.6667, 0.3777], ["Ga", 0.8333, 0.1667, 0.3777], ["N", 0.1667, 0.6667, 0.364], ["N", 0.3333, 1.0, 0.364], ["N", 0.1667, 0.1667, 0.364], ["N", 0.3333, 0.5, 0.364], ["N", 0.5, 0.8333, 0.364], ["N", 0.5, 0.3333, 0.364], ["N", 0.6667, 0.6667, 0.364], ["N", 0.8333, 1.0, 0.364], ["N", 0.6667, 0.1667, 0.364], ["N", 0.8333, 0.5, 0.364], ["N", 0.0, 0.8333, 0.364], ["N", 1.0, 0.3333, 0.364], ["H", 0.3333, 1.0, 0.3422], ["H", 0.1667, 0.1667, 0.3422], ["H", 0.3333, 0.5, 0.3422], ["H", 0.5, 0.8333, 0.3422], ["H", 0.6667, 0.6667, 0.3422], ["H", 0.6667, 0.1667, 0.3422], ["H", 0.8333, 0.5, 0.3422], ["H", 0.0, 0.8333, 0.3422], ["H", 1.0, 0.3333, 0.3422], ["Ga", 0.0086, 0.5057, 0.9996], ["Ga", 0.1739, 0.8393, 0.001], ["Ga", 0.0043, 0.0057, 0.9977], ["Ga", 0.1718, 0.3386, 0.9996], ["Ga", 0.3409, 0.6748, 0.9997], ["Ga", 0.3358, 0.17, 0.0019], ["Ga", 0.5024, 0.5037, 0.0024], ["Ga", 0.6736, 0.8395, 0.0021], ["Ga", 0.5062, 0.0076, 0.0024], ["Ga", 0.6698, 0.3329, 0.0009], ["Ga", 0.8392, 0.6663, 0.9951], ["Ga", 0.8382, 0.1705, 0.9995], ["N", 0.1727, 0.6722, 0.0136], ["N", 0.3357, 0.0049, 0.0151], ["N", 0.1708, 0.1728, 0.0136], ["N", 0.3358, 0.5046, 0.014], ["N", 0.5059, 0.8378, 0.015], ["N", 0.5035, 0.3365, 0.014], ["N", 0.6743, 0.6695, 0.0125], ["N", 0.8393, 0.0053, 0.0141], ["N", 0.6747, 0.172, 0.0151], ["N", 0.8385, 0.503, 0.0125], ["N", 0.0021, 0.8338, 0.012], ["N", 0.0059, 0.3378, 0.013], ["Ga", 0.1674, 0.6673, 0.0555], ["Ga", 0.3332, 0.0002, 0.0564], ["Ga", 0.1664, 0.1671, 0.0554], ["Ga", 0.3329, 0.5004, 0.0557], ["Ga", 0.5004, 0.8334, 0.0561], ["Ga", 0.5006, 0.3334, 0.056], ["Ga", 0.669, 0.6675, 0.0552], ["Ga", 0.8348, 0.0013, 0.0555], ["Ga", 0.6683, 0.1675, 0.0562], ["Ga", 0.8345, 0.5014, 0.0547], ["Ga", 0.9994, 0.8331, 0.0544], ["Ga", 0.0006, 0.3338, 0.0552], ["N", 0.0, 0.5, 0.0692], ["N", 0.1667, 0.8333, 0.0692], ["N", 0.0, 0.0, 0.0692], ["N", 0.1667, 0.3333, 0.0692], ["N", 0.3333, 0.6667, 0.0692], ["N", 0.3333, 0.1667, 0.0692], ["N", 0.5, 0.5, 0.0692], ["N", 0.6667, 0.8333, 0.0692], ["N", 0.5, 0.0, 0.0692], ["N", 0.6667, 0.3333, 0.0692], ["N", 0.8333, 0.6667, 0.0692], ["N", 0.8333, 0.1667, 0.0692], ["Ga", 0.0, 0.5, 0.111], ["Ga", 0.1667, 0.8333, 0.111], ["Ga", 0.0, 0.0, 0.111], ["Ga", 0.1667, 0.3333, 0.111], ["Ga", 0.3333, 0.6667, 0.111], ["Ga", 0.3333, 0.1667, 0.111], ["Ga", 0.5, 0.5, 0.111], ["Ga", 0.6667, 0.8333, 0.111], ["Ga", 0.5, 0.0, 0.111], ["Ga", 0.6667, 0.3333, 0.111], ["Ga", 0.8333, 0.6667, 0.111], ["Ga", 0.8333, 0.1667, 0.111], ["N", 0.1667, 0.6667, 0.1247], ["N", 0.3333, 1.0, 0.1247], ["N", 0.1667, 0.1667, 0.1247], ["N", 0.3333, 0.5, 0.1247], ["N", 0.5, 0.8333, 0.1247], ["N", 0.5, 0.3333, 0.1247], ["N", 0.6667, 0.6667, 0.1247], ["N", 0.8333, 1.0, 0.1247], ["N", 0.6667, 0.1667, 0.1247], ["N", 0.8333, 0.5, 0.1247], ["N", 0.0, 0.8333, 0.1247], ["N", 1.0, 0.3333, 0.1247], ["Ga", 0.1667, 0.6667, 0.1666], ["Ga", 0.3333, 1.0, 0.1666], ["Ga", 0.1667, 0.1667, 0.1666], ["Ga", 0.3333, 0.5, 0.1666], ["Ga", 0.5, 0.8333, 0.1666], ["Ga", 0.5, 0.3333, 0.1666], ["Ga", 0.6667, 0.6667, 0.1666], ["Ga", 0.8333, 1.0, 0.1666], ["Ga", 0.6667, 0.1667, 0.1666], ["Ga", 0.8333, 0.5, 0.1666], ["Ga", 0.0, 0.8333, 0.1666], ["Ga", 1.0, 0.3333, 0.1666], ["N", 0.0, 0.5, 0.1802], ["N", 0.1667, 0.8333, 0.1802], ["N", 0.0, 0.0, 0.1802], ["N", 0.1667, 0.3333, 0.1802], ["N", 0.3333, 0.6667, 0.1802], ["N", 0.3333, 0.1667, 0.1802], ["N", 0.5, 0.5, 0.1802], ["N", 0.6667, 0.8333, 0.1802], ["N", 0.5, 0.0, 0.1802], ["N", 0.6667, 0.3333, 0.1802], ["N", 0.8333, 0.6667, 0.1802], ["N", 0.8333, 0.1667, 0.1802], ["Ga", 0.0, 0.5, 0.2221], ["Ga", 0.1667, 0.8333, 0.2221], ["Ga", 0.0, 0.0, 0.2221], ["Ga", 0.1667, 0.3333, 0.2221], ["Ga", 0.3333, 0.6667, 0.2221], ["Ga", 0.3333, 0.1667, 0.2221], ["Ga", 0.5, 0.5, 0.2221], ["Ga", 0.6667, 0.8333, 0.2221], ["Ga", 0.5, 0.0, 0.2221], ["Ga", 0.6667, 0.3333, 0.2221], ["Ga", 0.8333, 0.6667, 0.2221], ["Ga", 0.8333, 0.1667, 0.2221], ["N", 0.1667, 0.6667, 0.2358], ["N", 0.3333, 1.0, 0.2358], ["N", 0.1667, 0.1667, 0.2358], ["N", 0.3333, 0.5, 0.2358], ["N", 0.5, 0.8333, 0.2358], ["N", 0.5, 0.3333, 0.2358], ["N", 0.6667, 0.6667, 0.2358], ["N", 0.8333, 1.0, 0.2358], ["N", 0.6667, 0.1667, 0.2358], ["N", 0.8333, 0.5, 0.2358], ["N", 0.0, 0.8333, 0.2358], ["N", 1.0, 0.3333, 0.2358], ["H", 0.3333, 1.0, 0.2576], ["H", 0.1667, 0.1667, 0.2576], ["H", 0.3333, 0.5, 0.2576], ["H", 0.5, 0.8333, 0.2576], ["H", 0.6667, 0.6667, 0.2576], ["H", 0.6667, 0.1667, 0.2576], ["H", 0.8333, 0.5, 0.2576], ["H", 0.0, 0.8333, 0.2576], ["H", 1.0, 0.3333, 0.2576], ["Mg", 0.187, 0.6807, 0.9413], ["Al", 0.5706, 0.8781, 0.8373], ["O", 0.1968, 0.1784, 0.6913], ["O", 0.4968, 0.7854, 0.8696], ["N", 0.8373, 0.6585, 0.953], ["N", 0.4221, 0.1736, 0.8537], ["N", 0.6279, 0.7843, 0.8111], ["Al", 0.3563, 0.0172, 0.9482], ["Mg", 0.6435, 0.8848, 0.7344], ["Mg", 0.5013, 0.841, 0.6592], ["O", 0.9656, 0.9927, 0.8471], ["O", 0.2075, 0.1703, 0.9], ["Mg", 0.0054, 0.4598, 0.7098], ["O", 0.8445, 0.1771, 0.9598], ["O", 0.9795, 0.2776, 0.6909], ["Al", 0.3306, 0.3806, 0.7823], ["Al", 0.9562, 0.1938, 0.7569], ["N", 0.6689, 0.6191, 0.6995], ["O", 0.3903, 0.0563, 0.9112], ["Mg", 0.6892, 0.2097, 0.7533], ["Mg", 0.8031, 0.4787, 0.7896], ["Al", 0.172, 0.1679, 0.6535], ["O", 0.0222, 0.5153, 0.9595], ["O", 0.3319, 0.9949, 0.6909], ["O", 0.2665, 0.5024, 0.7883], ["Al", 0.2382, 0.7505, 0.828], ["Al", 0.3166, 0.0122, 0.8338], ["O", 0.1031, 0.641, 0.6912], ["N", 0.4987, 0.4902, 0.6451], ["O", 0.9572, 0.4411, 0.7887], ["O", 0.8125, 0.6392, 0.8157], ["Al", 0.4793, 0.0279, 0.7926], ["Al", 0.4886, 0.4968, 0.6913], ["Al", 0.3777, 0.188, 0.8908], ["N", 0.8624, 0.0198, 0.8985], ["O", 0.5046, 0.1446, 0.7346], ["O", 0.6587, 0.3382, 0.64], ["O", 0.1868, 0.7026, 0.792], ["Mg", 0.1647, 0.6617, 0.6536], ["N", 0.5117, 0.4693, 0.7958], ["Al", 0.5018, 0.514, 0.8868], ["N", 0.9823, 0.8386, 0.6946], ["Mg", 0.5151, 0.293, 0.7732], ["N", 0.782, 0.1051, 0.7415], ["N", 0.0032, 0.9983, 0.6413], ["Al", 0.5151, 0.8585, 0.9505], ["Mg", 0.9321, 0.406, 0.8803], ["O", 0.6632, 0.6695, 0.9039], ["O", 0.8591, 0.6755, 0.6405], ["O", 0.228, 0.6536, 0.7427], ["Mg", 0.1609, 0.3101, 0.8826], ["O", 0.3394, 0.2747, 0.7534], ["N", 0.3392, 0.6758, 0.6411], ["Mg", 0.0296, 0.0002, 0.8882], ["Al", 0.263, 0.8116, 0.762], ["O", 0.0204, 0.9746, 0.7956], ["O", 0.6918, 0.4522, 0.7541], ["Mg", 0.8425, 0.6791, 0.9063], ["Mg", 0.1746, 0.3172, 0.7167], ["O", 0.0649, 0.1333, 0.7426], ["N", 0.6309, 0.2072, 0.7947], ["N", 0.4853, 0.9992, 0.6399], ["Al", 0.0009, 0.8397, 0.6562], ["Mg", 0.6783, 0.1668, 0.9388], ["O", 0.4929, 0.3602, 0.9045], ["O", 0.4911, 0.5015, 0.9615], ["N", 0.1542, 0.316, 0.6403], ["O", 0.7105, 0.0522, 0.8467], ["Mg", 0.2905, 0.6046, 0.8831], ["Mg", 0.6641, 0.1659, 0.6525], ["O", 0.6483, 0.1042, 0.6909], ["Mg", 0.6629, 0.8491, 0.8945], ["O", 0.1966, 0.8581, 0.9593], ["O", 0.4975, 0.3365, 0.6912], ["Mg", 0.42, 0.3451, 0.8355], ["Al", 0.81, 0.1243, 0.703], ["Al", 0.4952, 0.3237, 0.6524], ["O", 0.1962, 0.9054, 0.7454], ["Mg", 0.1784, 0.0538, 0.7689], ["O", 0.9295, 0.6001, 0.8806], ["N", 0.012, 0.0156, 0.9584], ["N", 0.3583, 0.6832, 0.9591], ["O", 0.3265, 0.0503, 0.7956], ["Al", 0.8745, 0.0883, 0.8626], ["Mg", 0.9835, 0.8376, 0.8253], ["O", 0.66, 0.3255, 0.9613], ["O", 0.6055, 0.5288, 0.8539], ["O", 0.343, 0.1674, 0.9604], ["O", 0.6669, 0.8435, 0.9612], ["Mg", 0.8461, 0.0157, 0.9415], ["Mg", 0.3563, 0.1766, 0.7149], ["Al", 0.993, 0.3078, 0.6528], ["Mg", 0.6176, 0.1882, 0.8405], ["N", 0.5029, 0.0093, 0.963], ["O", 0.0642, 0.3774, 0.745], ["Mg", 0.8479, 0.4979, 0.6595], ["Mg", 0.14, 0.8155, 0.708], ["O", 0.7986, 0.357, 0.8461], ["O", 0.5783, 0.9362, 0.9172], ["Mg", 0.0203, 0.8497, 0.9467], ["Al", 0.835, 0.992, 0.6537], ["Mg", 0.8356, 0.4712, 0.9449], ["Al", 0.6332, 0.6192, 0.8193], ["O", 0.4671, 0.8403, 0.7064], ["Mg", 0.7821, 0.52, 0.8512], ["N", 0.332, 0.1633, 0.6404], ["Al", 0.0999, 0.7585, 0.8813], ["O", 0.4985, 0.6817, 0.7466], ["O", 0.2092, 0.601, 0.8454], ["O", 0.7784, 0.8112, 0.747], ["O", 0.2343, 0.7458, 0.9003], ["O", 0.4475, 0.8927, 0.7676], ["O", 0.1065, 0.434, 0.9016], ["N", 0.8339, 0.1522, 0.6402], ["O", 0.1617, 0.846, 0.6412], ["O", 0.0341, 0.8423, 0.9045], ["N", 0.3335, 0.5053, 0.6998], ["Al", 0.3334, 0.0018, 0.6526], ["Mg", 0.9956, 0.3461, 0.9366], ["Mg", 0.6283, 0.6055, 0.7541], ["Mg", 0.6877, 0.4427, 0.7128], ["O", 0.8229, 0.3332, 0.9163], ["Mg", 0.3131, 0.4985, 0.6551], ["Mg", 0.6604, 0.6711, 0.9465], ["O", 0.9241, 0.1447, 0.7935], ["Mg", 0.4283, 0.9072, 0.8913], ["O", 0.6793, 0.8379, 0.6399], ["Mg", 0.1796, 0.1779, 0.9429], ["Mg", 0.8752, 0.2764, 0.8164], ["Al", 0.4866, 0.0165, 0.7088], ["Mg", 0.2034, 0.4324, 0.8308], ["Al", 0.3683, 0.6597, 0.7211], ["Mg", 0.8228, 0.9183, 0.7847], ["O", 0.8208, 0.4103, 0.6959], ["Mg", 0.6824, 0.6683, 0.6549], ["Mg", 0.0237, 0.0313, 0.7071], ["O", 0.3925, 0.5474, 0.9109], ["O", 0.3396, 0.4345, 0.8615], ["N", 0.0191, 0.2552, 0.8469], ["Mg", 0.5097, 0.3442, 0.9454], ["N", 0.1549, 0.8458, 0.8457], ["O", 0.9942, 0.47, 0.6397], ["O", 0.1937, 0.3578, 0.9579], ["Al", 0.0453, 0.1304, 0.8185], ["Al", 0.8099, 0.7934, 0.7093], ["N", 0.8119, 0.9602, 0.693], ["Al", 0.3472, 0.5202, 0.9465], ["O", 0.227, 0.2597, 0.8101], ["Mg", 0.4481, 0.71, 0.7848], ["Al", 0.1256, 0.5211, 0.7722], ["N", 0.4268, 0.9173, 0.827]]}, "structure_after_r2scan": {"lattice_angstrom": [[9.567, 5.524, 0.0], [-9.567, 5.524, 0.0], [0.0, 0.0, 46.78]], "sites_fractional": [["Ga", 0.9959, 0.4897, 0.599], ["Ga", 0.1646, 0.8327, 0.5978], ["Ga", 0.9994, 0.0004, 0.6], ["Ga", 0.1637, 0.3292, 0.6001], ["Ga", 0.3363, 0.6677, 0.602], ["Ga", 0.3301, 0.1631, 0.5992], ["Ga", 0.493, 0.4962, 0.6031], ["Ga", 0.6642, 0.8309, 0.5987], ["Ga", 0.4954, 0.995, 0.6004], ["Ga", 0.6628, 0.3308, 0.5992], ["Ga", 0.8355, 0.6639, 0.5992], ["Ga", 0.8294, 0.1594, 0.5996], ["N", 0.162, 0.6629, 0.5872], ["N", 0.3296, 0.9969, 0.5851], ["N", 0.165, 0.1638, 0.5853], ["N", 0.3316, 0.4979, 0.5865], ["N", 0.5003, 0.832, 0.5854], ["N", 0.4974, 0.3331, 0.5865], ["N", 0.665, 0.6611, 0.5878], ["N", 0.8317, 0.9948, 0.5853], ["N", 0.6641, 0.1651, 0.5861], ["N", 0.8319, 0.4965, 0.5865], ["N", 0.9978, 0.8318, 0.5859], ["N", 0.9966, 0.3273, 0.5852], ["Ga", 0.1668, 0.666, 0.5447], ["Ga", 0.3335, 0.0002, 0.5439], ["Ga", 0.1665, 0.1667, 0.5442], ["Ga", 0.3335, 0.4998, 0.5451], ["Ga", 0.4997, 0.8332, 0.5443], ["Ga", 0.4994, 0.334, 0.5447], ["Ga", 0.6655, 0.6653, 0.545], ["Ga", 0.8333, 0.9996, 0.5441], ["Ga", 0.6663, 0.1662, 0.5445], ["Ga", 0.8332, 0.4993, 0.5443], ["Ga", 0.9999, 0.8338, 0.5441], ["Ga", 0.9999, 0.3322, 0.544], ["N", 0.0, 0.5, 0.5306], ["N", 0.1667, 0.8333, 0.5306], ["N", 0.0, 0.0, 0.5306], ["N", 0.1667, 0.3333, 0.5306], ["N", 0.3333, 0.6667, 0.5306], ["N", 0.3333, 0.1667, 0.5306], ["N", 0.5, 0.5, 0.5306], ["N", 0.6667, 0.8333, 0.5306], ["N", 0.5, 0.0, 0.5306], ["N", 0.6667, 0.3333, 0.5306], ["N", 0.8333, 0.6667, 0.5306], ["N", 0.8333, 0.1667, 0.5306], ["Ga", 0.0, 0.5, 0.4887], ["Ga", 0.1667, 0.8333, 0.4887], ["Ga", 0.0, 0.0, 0.4887], ["Ga", 0.1667, 0.3333, 0.4887], ["Ga", 0.3333, 0.6667, 0.4887], ["Ga", 0.3333, 0.1667, 0.4887], ["Ga", 0.5, 0.5, 0.4887], ["Ga", 0.6667, 0.8333, 0.4887], ["Ga", 0.5, 0.0, 0.4887], ["Ga", 0.6667, 0.3333, 0.4887], ["Ga", 0.8333, 0.6667, 0.4887], ["Ga", 0.8333, 0.1667, 0.4887], ["N", 0.1667, 0.6667, 0.4751], ["N", 0.3333, 1.0, 0.4751], ["N", 0.1667, 0.1667, 0.4751], ["N", 0.3333, 0.5, 0.4751], ["N", 0.5, 0.8333, 0.4751], ["N", 0.5, 0.3333, 0.4751], ["N", 0.6667, 0.6667, 0.4751], ["N", 0.8333, 1.0, 0.4751], ["N", 0.6667, 0.1667, 0.4751], ["N", 0.8333, 0.5, 0.4751], ["N", 0.0, 0.8333, 0.4751], ["N", 1.0, 0.3333, 0.4751], ["Ga", 0.1667, 0.6667, 0.4332], ["Ga", 0.3333, 1.0, 0.4332], ["Ga", 0.1667, 0.1667, 0.4332], ["Ga", 0.3333, 0.5, 0.4332], ["Ga", 0.5, 0.8333, 0.4332], ["Ga", 0.5, 0.3333, 0.4332], ["Ga", 0.6667, 0.6667, 0.4332], ["Ga", 0.8333, 1.0, 0.4332], ["Ga", 0.6667, 0.1667, 0.4332], ["Ga", 0.8333, 0.5, 0.4332], ["Ga", 0.0, 0.8333, 0.4332], ["Ga", 1.0, 0.3333, 0.4332], ["N", 0.0, 0.5, 0.4195], ["N", 0.1667, 0.8333, 0.4195], ["N", 0.0, 0.0, 0.4195], ["N", 0.1667, 0.3333, 0.4195], ["N", 0.3333, 0.6667, 0.4195], ["N", 0.3333, 0.1667, 0.4195], ["N", 0.5, 0.5, 0.4195], ["N", 0.6667, 0.8333, 0.4195], ["N", 0.5, 0.0, 0.4195], ["N", 0.6667, 0.3333, 0.4195], ["N", 0.8333, 0.6667, 0.4195], ["N", 0.8333, 0.1667, 0.4195], ["Ga", 0.0, 0.5, 0.3777], ["Ga", 0.1667, 0.8333, 0.3777], ["Ga", 0.0, 0.0, 0.3777], ["Ga", 0.1667, 0.3333, 0.3777], ["Ga", 0.3333, 0.6667, 0.3777], ["Ga", 0.3333, 0.1667, 0.3777], ["Ga", 0.5, 0.5, 0.3777], ["Ga", 0.6667, 0.8333, 0.3777], ["Ga", 0.5, 0.0, 0.3777], ["Ga", 0.6667, 0.3333, 0.3777], ["Ga", 0.8333, 0.6667, 0.3777], ["Ga", 0.8333, 0.1667, 0.3777], ["N", 0.1667, 0.6667, 0.364], ["N", 0.3333, 1.0, 0.364], ["N", 0.1667, 0.1667, 0.364], ["N", 0.3333, 0.5, 0.364], ["N", 0.5, 0.8333, 0.364], ["N", 0.5, 0.3333, 0.364], ["N", 0.6667, 0.6667, 0.364], ["N", 0.8333, 1.0, 0.364], ["N", 0.6667, 0.1667, 0.364], ["N", 0.8333, 0.5, 0.364], ["N", 0.0, 0.8333, 0.364], ["N", 1.0, 0.3333, 0.364], ["H", 0.3333, 1.0, 0.3422], ["H", 0.1667, 0.1667, 0.3422], ["H", 0.3333, 0.5, 0.3422], ["H", 0.5, 0.8333, 0.3422], ["H", 0.6667, 0.6667, 0.3422], ["H", 0.6667, 0.1667, 0.3422], ["H", 0.8333, 0.5, 0.3422], ["H", 0.0, 0.8333, 0.3422], ["H", 1.0, 0.3333, 0.3422], ["Ga", 0.0055, 0.5043, 0.9994], ["Ga", 0.1712, 0.8381, 0.0009], ["Ga", 0.0017, 0.0042, 0.9976], ["Ga", 0.1694, 0.3375, 0.9996], ["Ga", 0.3379, 0.6734, 0.9997], ["Ga", 0.3332, 0.1687, 0.0018], ["Ga", 0.4997, 0.5025, 0.0023], ["Ga", 0.6705, 0.8388, 0.002], ["Ga", 0.5035, 0.0067, 0.0022], ["Ga", 0.6672, 0.332, 0.0008], ["Ga", 0.8361, 0.665, 0.9949], ["Ga", 0.8357, 0.1694, 0.9995], ["N", 0.1699, 0.671, 0.0136], ["N", 0.3332, 0.0039, 0.0151], ["N", 0.1687, 0.1719, 0.0136], ["N", 0.3336, 0.5036, 0.0141], ["N", 0.5032, 0.837, 0.015], ["N", 0.5012, 0.3357, 0.014], ["N", 0.6714, 0.6689, 0.0125], ["N", 0.8367, 0.0043, 0.014], ["N", 0.6724, 0.1712, 0.0149], ["N", 0.836, 0.5019, 0.0125], ["N", 0.9999, 0.8326, 0.0121], ["N", 0.0037, 0.3369, 0.013], ["Ga", 0.1671, 0.6672, 0.0554], ["Ga", 0.3329, 0.0001, 0.0563], ["Ga", 0.1662, 0.1671, 0.0553], ["Ga", 0.3326, 0.5003, 0.0557], ["Ga", 0.5002, 0.8334, 0.056], ["Ga", 0.5003, 0.3333, 0.0559], ["Ga", 0.6688, 0.6674, 0.055], ["Ga", 0.8344, 0.0012, 0.0554], ["Ga", 0.6681, 0.1674, 0.0559], ["Ga", 0.8341, 0.5013, 0.0546], ["Ga", 0.9991, 0.8328, 0.0543], ["Ga", 0.0004, 0.3337, 0.055], ["N", 0.0, 0.5, 0.0692], ["N", 0.1667, 0.8333, 0.0692], ["N", 0.0, 0.0, 0.0692], ["N", 0.1667, 0.3333, 0.0692], ["N", 0.3333, 0.6667, 0.0692], ["N", 0.3333, 0.1667, 0.0692], ["N", 0.5, 0.5, 0.0692], ["N", 0.6667, 0.8333, 0.0692], ["N", 0.5, 0.0, 0.0692], ["N", 0.6667, 0.3333, 0.0692], ["N", 0.8333, 0.6667, 0.0692], ["N", 0.8333, 0.1667, 0.0692], ["Ga", 0.0, 0.5, 0.111], ["Ga", 0.1667, 0.8333, 0.111], ["Ga", 0.0, 0.0, 0.111], ["Ga", 0.1667, 0.3333, 0.111], ["Ga", 0.3333, 0.6667, 0.111], ["Ga", 0.3333, 0.1667, 0.111], ["Ga", 0.5, 0.5, 0.111], ["Ga", 0.6667, 0.8333, 0.111], ["Ga", 0.5, 0.0, 0.111], ["Ga", 0.6667, 0.3333, 0.111], ["Ga", 0.8333, 0.6667, 0.111], ["Ga", 0.8333, 0.1667, 0.111], ["N", 0.1667, 0.6667, 0.1247], ["N", 0.3333, 1.0, 0.1247], ["N", 0.1667, 0.1667, 0.1247], ["N", 0.3333, 0.5, 0.1247], ["N", 0.5, 0.8333, 0.1247], ["N", 0.5, 0.3333, 0.1247], ["N", 0.6667, 0.6667, 0.1247], ["N", 0.8333, 1.0, 0.1247], ["N", 0.6667, 0.1667, 0.1247], ["N", 0.8333, 0.5, 0.1247], ["N", 0.0, 0.8333, 0.1247], ["N", 1.0, 0.3333, 0.1247], ["Ga", 0.1667, 0.6667, 0.1666], ["Ga", 0.3333, 1.0, 0.1666], ["Ga", 0.1667, 0.1667, 0.1666], ["Ga", 0.3333, 0.5, 0.1666], ["Ga", 0.5, 0.8333, 0.1666], ["Ga", 0.5, 0.3333, 0.1666], ["Ga", 0.6667, 0.6667, 0.1666], ["Ga", 0.8333, 1.0, 0.1666], ["Ga", 0.6667, 0.1667, 0.1666], ["Ga", 0.8333, 0.5, 0.1666], ["Ga", 0.0, 0.8333, 0.1666], ["Ga", 1.0, 0.3333, 0.1666], ["N", 0.0, 0.5, 0.1802], ["N", 0.1667, 0.8333, 0.1802], ["N", 0.0, 0.0, 0.1802], ["N", 0.1667, 0.3333, 0.1802], ["N", 0.3333, 0.6667, 0.1802], ["N", 0.3333, 0.1667, 0.1802], ["N", 0.5, 0.5, 0.1802], ["N", 0.6667, 0.8333, 0.1802], ["N", 0.5, 0.0, 0.1802], ["N", 0.6667, 0.3333, 0.1802], ["N", 0.8333, 0.6667, 0.1802], ["N", 0.8333, 0.1667, 0.1802], ["Ga", 0.0, 0.5, 0.2221], ["Ga", 0.1667, 0.8333, 0.2221], ["Ga", 0.0, 0.0, 0.2221], ["Ga", 0.1667, 0.3333, 0.2221], ["Ga", 0.3333, 0.6667, 0.2221], ["Ga", 0.3333, 0.1667, 0.2221], ["Ga", 0.5, 0.5, 0.2221], ["Ga", 0.6667, 0.8333, 0.2221], ["Ga", 0.5, 0.0, 0.2221], ["Ga", 0.6667, 0.3333, 0.2221], ["Ga", 0.8333, 0.6667, 0.2221], ["Ga", 0.8333, 0.1667, 0.2221], ["N", 0.1667, 0.6667, 0.2358], ["N", 0.3333, 1.0, 0.2358], ["N", 0.1667, 0.1667, 0.2358], ["N", 0.3333, 0.5, 0.2358], ["N", 0.5, 0.8333, 0.2358], ["N", 0.5, 0.3333, 0.2358], ["N", 0.6667, 0.6667, 0.2358], ["N", 0.8333, 1.0, 0.2358], ["N", 0.6667, 0.1667, 0.2358], ["N", 0.8333, 0.5, 0.2358], ["N", 0.0, 0.8333, 0.2358], ["N", 1.0, 0.3333, 0.2358], ["H", 0.3333, 1.0, 0.2576], ["H", 0.1667, 0.1667, 0.2576], ["H", 0.3333, 0.5, 0.2576], ["H", 0.5, 0.8333, 0.2576], ["H", 0.6667, 0.6667, 0.2576], ["H", 0.6667, 0.1667, 0.2576], ["H", 0.8333, 0.5, 0.2576], ["H", 0.0, 0.8333, 0.2576], ["H", 1.0, 0.3333, 0.2576], ["Mg", 0.181, 0.6766, 0.9408], ["Al", 0.5583, 0.8707, 0.8368], ["O", 0.191, 0.1732, 0.6917], ["O", 0.4846, 0.7772, 0.8691], ["N", 0.8315, 0.6564, 0.9529], ["N", 0.4088, 0.1667, 0.8533], ["N", 0.6182, 0.778, 0.8111], ["Al", 0.3506, 0.0144, 0.9479], ["Mg", 0.6398, 0.88, 0.7334], ["Mg", 0.5001, 0.8388, 0.6594], ["O", 0.9544, 0.9873, 0.8474], ["O", 0.1982, 0.1657, 0.9], ["Mg", 0.0063, 0.4507, 0.7112], ["O", 0.8391, 0.1741, 0.9599], ["O", 0.9677, 0.2708, 0.6905], ["Al", 0.3202, 0.3775, 0.7827], ["Al", 0.9481, 0.1842, 0.7569], ["N", 0.6639, 0.6132, 0.699], ["O", 0.3812, 0.052, 0.9111], ["Mg", 0.6829, 0.2082, 0.7531], ["Mg", 0.7901, 0.4699, 0.7898], ["Al", 0.1681, 0.1661, 0.6539], ["O", 0.016, 0.5123, 0.9594], ["O", 0.3241, 0.9866, 0.6907], ["O", 0.2583, 0.5001, 0.7885], ["Al", 0.225, 0.7427, 0.8273], ["Al", 0.3041, 0.0058, 0.8331], ["O", 0.0749, 0.6278, 0.6881], ["N", 0.4935, 0.486, 0.6452], ["O", 0.944, 0.4311, 0.7875], ["O", 0.8001, 0.6312, 0.8159], ["Al", 0.4671, 0.0218, 0.7918], ["Al", 0.4835, 0.4927, 0.6908], ["Al", 0.3678, 0.1826, 0.8904], ["N", 0.8524, 0.0157, 0.8988], ["O", 0.4941, 0.1382, 0.7345], ["O", 0.6517, 0.3323, 0.6401], ["O", 0.1735, 0.6919, 0.7912], ["Mg", 0.1632, 0.6601, 0.6523], ["N", 0.4994, 0.4613, 0.7966], ["Al", 0.4921, 0.5091, 0.8867], ["N", 0.9745, 0.8336, 0.6939], ["Mg", 0.502, 0.2869, 0.7731], ["N", 0.7734, 0.0996, 0.7415], ["N", 0.9997, 0.9974, 0.6414], ["Al", 0.5081, 0.8552, 0.9501], ["Mg", 0.9242, 0.3983, 0.8793], ["O", 0.6545, 0.6656, 0.9039], ["O", 0.8595, 0.6745, 0.6405], ["O", 0.2128, 0.6437, 0.7408], ["Mg", 0.1494, 0.3034, 0.8821], ["O", 0.3306, 0.2846, 0.7515], ["N", 0.3381, 0.6733, 0.6412], ["Mg", 0.0195, 0.9958, 0.8882], ["Al", 0.2495, 0.8005, 0.7613], ["O", 0.0066, 0.9652, 0.7963], ["O", 0.678, 0.4464, 0.7547], ["Mg", 0.8344, 0.6771, 0.9058], ["Mg", 0.1902, 0.3116, 0.7213], ["O", 0.0546, 0.1186, 0.7434], ["N", 0.6194, 0.2008, 0.7944], ["N", 0.4813, 0.9952, 0.6399], ["Al", 0.9981, 0.8393, 0.6558], ["Mg", 0.6731, 0.1635, 0.9383], ["O", 0.4827, 0.3547, 0.9044], ["O", 0.4863, 0.499, 0.9616], ["N", 0.1489, 0.3126, 0.6404], ["O", 0.6973, 0.0435, 0.8471], ["Mg", 0.2829, 0.5993, 0.8824], ["Mg", 0.6602, 0.1643, 0.6525], ["O", 0.639, 0.0983, 0.6908], ["Mg", 0.6524, 0.8444, 0.8939], ["O", 0.1918, 0.8549, 0.9593], ["O", 0.4902, 0.331, 0.691], ["Mg", 0.4077, 0.3394, 0.8354], ["Al", 0.8014, 0.1207, 0.7031], ["Al", 0.492, 0.3204, 0.6523], ["O", 0.1802, 0.8925, 0.7451], ["Mg", 0.1582, 0.0357, 0.7687], ["O", 0.9194, 0.5944, 0.8807], ["N", 0.0075, 0.0124, 0.9583], ["N", 0.3526, 0.6802, 0.9591], ["O", 0.3151, 0.0461, 0.7949], ["Al", 0.8627, 0.082, 0.8626], ["Mg", 0.9691, 0.829, 0.8257], ["O", 0.6554, 0.3244, 0.9613], ["O", 0.5953, 0.524, 0.8543], ["O", 0.3383, 0.1648, 0.9606], ["O", 0.6608, 0.8419, 0.9612], ["Mg", 0.841, 0.0122, 0.9415], ["Mg", 0.3492, 0.1683, 0.714], ["Al", 0.9867, 0.3033, 0.6528], ["Mg", 0.6049, 0.1813, 0.8399], ["N", 0.4979, 0.0073, 0.9628], ["O", 0.0634, 0.3672, 0.7458], ["Mg", 0.88, 0.5235, 0.667], ["Mg", 0.1276, 0.8049, 0.7077], ["O", 0.7867, 0.3501, 0.8458], ["O", 0.5644, 0.9277, 0.9166], ["Mg", 0.0153, 0.8462, 0.9462], ["Al", 0.8295, 0.9881, 0.6539], ["Mg", 0.83, 0.4691, 0.9442], ["Al", 0.6215, 0.6121, 0.8195], ["O", 0.4589, 0.8338, 0.7062], ["Mg", 0.7705, 0.5129, 0.8514], ["N", 0.3271, 0.1598, 0.6406], ["Al", 0.0901, 0.7524, 0.8808], ["O", 0.4906, 0.6776, 0.747], ["O", 0.1938, 0.5938, 0.8454], ["O", 0.7705, 0.804, 0.7468], ["O", 0.2244, 0.7409, 0.9001], ["O", 0.4324, 0.8843, 0.7671], ["O", 0.0988, 0.4284, 0.9017], ["N", 0.8282, 0.1471, 0.6399], ["O", 0.1586, 0.8444, 0.6408], ["O", 0.0259, 0.838, 0.9041], ["N", 0.328, 0.5004, 0.6998], ["Al", 0.3297, 0.9986, 0.6525], ["Mg", 0.9876, 0.3424, 0.9362], ["Mg", 0.6184, 0.5989, 0.7546], ["Mg", 0.676, 0.4338, 0.7135], ["O", 0.8161, 0.3293, 0.9161], ["Mg", 0.3072, 0.4939, 0.6554], ["Mg", 0.6544, 0.6692, 0.9463], ["O", 0.9129, 0.137, 0.7935], ["Mg", 0.4173, 0.9021, 0.8902], ["O", 0.6773, 0.8331, 0.6396], ["Mg", 0.1745, 0.1754, 0.9426], ["Mg", 0.8621, 0.2676, 0.8158], ["Al", 0.4788, 0.0097, 0.709], ["Mg", 0.1895, 0.4258, 0.8306], ["Al", 0.3631, 0.6541, 0.7212], ["Mg", 0.8105, 0.9111, 0.7846], ["O", 0.8172, 0.4047, 0.7001], ["Mg", 0.6802, 0.6622, 0.6547], ["Mg", 0.0142, 0.0278, 0.7066], ["O", 0.3858, 0.545, 0.9109], ["O", 0.3282, 0.4301, 0.8615], ["N", 0.0059, 0.2495, 0.8471], ["Mg", 0.5041, 0.3412, 0.9451], ["N", 0.1436, 0.8391, 0.8452], ["O", 0.99, 0.466, 0.6398], ["O", 0.1902, 0.3552, 0.9583], ["Al", 0.0326, 0.1231, 0.8186], ["Al", 0.8032, 0.7871, 0.7092], ["N", 0.8024, 0.9548, 0.6931], ["Al", 0.3415, 0.5172, 0.9463], ["O", 0.2133, 0.2545, 0.8098], ["Mg", 0.4405, 0.7067, 0.785], ["Al", 0.1149, 0.5128, 0.7722], ["N", 0.4137, 0.9096, 0.8263]]}, "definitions": "The barrier for holes is the channel's valence edge less the insulator's, and that for electrons is the insulator's conduction edge less the channel's. By our own rule, the glass's valence edge passes over one filled level for every 20 anions, which in oxides usually puts it 0.2 to 0.7 eV under the highest, and with nitrogen can put it further. Its conduction edge passes over up to as many empty levels that are spread over fewer than ten atoms.", "run_times": ["r²SCAN and HSE06 on the channel's crystal (4 atoms): 11 s on 16 vCPUs (Intel Xeon).", "melt, quench and vibrations of the glass with PET-MAD, 6 runs (133 atoms): 1,603 to 4,838 s each on 4 vCPUs (AMD EPYC, Intel Xeon).", "r²SCAN relaxation of the glass in the DFT code, 6 runs (133 atoms): 153 to 515 s each on 16 vCPUs (Intel Xeon).", "levels of the glass in the DFT code, once with HSE06 and twice with dielectric-dependent PBE0, 6 runs (133 atoms): 308 to 2,222 s each on 16 vCPUs (Intel Xeon).", "melt and quench of the insulator on the channel with PET-MAD, 10 runs (319 atoms): 1,259 to 1,819 s each on 16 vCPUs (AMD EPYC, Intel Xeon).", "r²SCAN relaxation of the stack in the DFT code, 10 runs (409 atoms): 436 to 784 s each on 16 vCPUs (Intel Xeon)."]}